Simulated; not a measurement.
{"formula": "Sr6PtAu5", "space_group": "Cmmm", "property": "optical response and colour of a metal", "method": {"name": "r²SCAN", "program": "dft", "known_error": "In our tests on 21 metals, its reflectance near 633 nm missed the measured one by 4 percentage points in the median, but by 19 to 28 in copper, TiN and AuAl₂, and in an earlier test by 38 in VN."}, "notes": ["The spectrum is that of independent particles, without local fields or spin–orbit coupling. The free electrons' damping isn't calculated, but taken as 0.1 eV. The transitions between bands are smeared by 0.1 eV, and their lifetimes, which would smooth peaks and dips, are left out.", "A reflectance is a flat surface's at normal incidence, and the colour is that of its mirror reflection in daylight. They and ε are means over polarisations. The film is free-standing and has that mean ε, and the sunlight is AM1.5G. The sphere is far smaller than the wavelength, and a value for a range is a mean over photon energy. The dip is the lowest clear local minimum from 390 to 750 nm, and its place is only rough.", "r²SCAN puts the filled d bands of Au too high, so any transitions from them begin too low, in a true metal by some tenths of an eV.", "The lowest plasmon is taken as the first energy at which ε₁ rises through zero with an ε₂ under 2, or under 5 if that zero is sharp. The strongest peak of energy loss can lie far higher. Over 8 eV ε₁ often grazes zero, so the plasmon can be many eV wide, and another zero could have counted. Its energy hasn't been tested against measurement."], "values": {"unscreened_plasma_energy_of_free_electrons_eV": 5.52, "least_unscreened_plasma_energy_over_polarisations_eV": 5.43, "polarisation_of_plasmon_and_onset": "none, as they are those of the mean ε", "lowest_plasmon_eV": 9.93, "interband_onset_eV": null, "reflectance_percent": {"450 nm": 36, "550 nm": 37, "633 nm": 30, "650 nm": 33}, "permittivity_at_633_nm": {"ε1": 0.25, "ε2": 5.1}, "dip_in_reflectance": {"wavelength_nm": 620, "reflectance_percent": 29}, "interband_ε2": {"0.5 eV": 6.5, "0.75 eV": 4.3, "1 eV": 3.6, "1.25 eV": 3.5, "1.5 eV": 3.7, "2 eV": 5.1, "3 eV": 7.1, "5 eV": 4.2}, "colour_CIELAB": {"L*": 66, "a*": -6, "b*": -1, "C*": 6}, "sunlight_absorbed_by_an_opaque_piece_percent": 41, "daylight_through_a_10_nm_film_percent": 50, "width_of_hyperbolic_range_eV": 0.0, "absorption_of_a_small_sphere_in_water_um2_per_um3": {"400 to 700 nm": 29, "700 to 1350 nm": 15}, "mean_interband_ε2_from_800_to_2500_nm": 4.0}, "structure": {"cell": {"a": 5.339, "b": 16.015, "c": 7.582}, "sites": [["Sr", "4k", 0, 0, 0.2426], ["Sr", "8n", 0, 0.3367, 0.2471], ["Pt", "2b", 0.5, 0, 0], ["Au", "2c", 0.5, 0, 0.5], ["Au", "4i", 0, 0.1697, 0], ["Au", "4j", 0, 0.1672, 0.5]], "relaxed_in": "r²SCAN", "starting_structure": "a calculated one from the Alexandria database"}, "ground_state": {"method": "r²SCAN", "program": "dft", "energy_above_hull_meV_per_atom": 65, "magnetic_order": "none"}, "notes_on_the_results": {"notes": ["The free electrons' plasma energy is 5.52 eV (5.5 along a, 5.4 along b and 5.6 along c). The mean ε₁ first rises through zero at 1.94 eV, but with an ε₂ of 5.0 that is too damped to count as a plasmon. With such a loss a zero counts only if its width is under a fifth of its energy, and this one's width is 0.65 eV. The lowest zero that is sharp, or has little loss, is the plasmon at 9.93 eV.", "Up to 8 eV, the mean ε₂ of the transitions between bands has local peaks of 7.9 at 2.3 eV and 4.9 at 5.5 eV. It is already over 1 at 0.3 eV, the lowest energy that is looked at, so no onset is given. A clear window, in which it stays under 1 just above the plasmon, is looked for only where the plasmon lies under 5 eV.", "Between 0.5 and 5 eV, a small sphere of it in water absorbs with its most prominent peak at 1.74 eV, where its cross-section for each volume is 40 μm² per μm³ and ε is −3.1 + 4.5i for the polarisation that absorbs most. By 5 eV that cross-section has risen further, to 65. The sphere's plasmon needs ε₁ near −3.5 and a small ε₂.", "From 2.27 eV to 2.52 eV, ε₁ is negative for one polarisation and positive for another, and that is the widest of several such stretches. But to count as hyperbolic it has to be larger in size than ε₂ in both, and no such range is 0.05 eV wide. Within that stretch it comes nearest at 2.36 eV, where ε is 0.47 + 8.0i along a, 0.10 + 7.8i along b and −0.41 + 7.7i along c."]}, "run_times": {"this_property": ["r²SCAN single point with independent-particle optics (12 atoms, 192 k-points, 96-point k-mesh for the optics, 213 bands, k·p interpolation between the k-points): 1.7 min on 4 vCPUs (AMD EPYC)."]}}